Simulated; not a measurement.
{"material": "amorphous Al₆₅Ca₁₉B₁₆ oxynitride with 5% N", "nominal_atomic_percent": {"Al": 27.42, "B": 6.75, "Ca": 8.01, "N": 2.89, "O": 54.93}, "how_its_cells_were_made": "The learned potential PET-MAD-S 1.6 cooled 6 melts of about 102 atoms (starting temperature 3300 to 3900 K) at 91 to 110 K/ps, with its pressure corrected to DFT's, to 45% of their starting temperature, and then to 300 K in a few ps. VASP, in r²SCAN+rVV10 without spin, then relaxed each glass's atoms and volume at 0 K. Springs kept the hot anions from pairing. So fast a quench leaves more disorder than a real glass has, and the composition may really crystallise or unmix.", "cell": "Number 6 of 6. One cell's values scatter about the glass's.", "atoms_in_the_cell": {"Al": 28, "B": 7, "Ca": 8, "N": 3, "O": 56}, "structure": {"method": "A learned potential's quench, last relaxed in r²SCAN+rVV10 by our DFT code.", "cubic_cell_side_angstrom": 10.76, "positions_angstrom": {"Al": [[7.21, 10.03, 5.76], [6.36, 7.73, 9.13], [5.24, 0.97, 9.92], [6.7, 3.36, 10.63], [2.8, 1.48, 8.16], [9.04, 2.18, 1.55], [1.47, 1.48, 1.34], [4.43, 3.71, 5.55], [5.05, 1.2, 5.91], [0.76, 9.32, 1.6], [9.34, 7.75, 2.48], [0.84, 10.4, 9.51], [3.36, 9.17, 3.26], [8.85, 10.26, 3.23], [7.89, 1.99, 4.34], [10.41, 2.07, 6.54], [8.12, 4.89, 2.28], [0.52, 6.65, 4.94], [8.06, 5.53, 8.82], [1.83, 7.65, 7.72], [2.02, 4.37, 7.43], [5.58, 5.84, 0.7], [3.57, 9.27, 8.86], [10.21, 6.58, 0.25], [2.44, 1.18, 4.9], [3.57, 2.57, 2.7], [3.86, 9.25, 5.77], [3.39, 3.59, 10.28]], "B": [[2.58, 4.83, 4.33], [6.63, 4.58, 4.33], [5.07, 0.41, 1.84], [10.06, 4.59, 6.76], [7.15, 10.31, 8.68], [1.58, 5.6, 9.74], [9.23, 10.75, 8.05]], "Ca": [[8.36, 6.8, 5.94], [2.8, 6.25, 1.72], [0.29, 9.72, 5.05], [0.13, 3.47, 4.03], [6.21, 8.76, 1.01], [10.47, 3.14, 9.63], [5.8, 7.16, 4.02], [7.38, 2.73, 7.42]], "N": [[0.26, 3.65, 7.26], [1.88, 5.97, 8.39], [2.75, 4.44, 5.68]], "O": [[3.06, 3.2, 8.44], [5.6, 0.11, 0.6], [1.29, 10.61, 0.5], [5.56, 5.02, 5.06], [6.83, 1.04, 5.38], [9.19, 2.6, 5.35], [10.31, 5.34, 5.6], [4.71, 10.03, 2.56], [3.33, 8.54, 7.24], [8.85, 10.28, 4.97], [6.74, 6.76, 10.52], [7.02, 8.36, 5.35], [3.24, 0.96, 6.56], [6.71, 4.53, 1.25], [10.3, 8.22, 1.0], [4.12, 5.07, 0.16], [1.59, 5.73, 3.87], [2.85, 2.49, 0.91], [1.63, 4.28, 10.18], [9.2, 3.59, 2.59], [8.01, 8.88, 2.5], [7.51, 5.56, 3.84], [10.13, 7.58, 4.03], [8.79, 4.78, 7.28], [8.1, 2.36, 0.14], [7.07, 4.16, 9.14], [1.98, 1.68, 3.1], [9.52, 5.61, 9.78], [1.21, 1.17, 8.78], [5.1, 2.66, 10.23], [9.38, 1.32, 7.76], [0.9, 7.78, 6.23], [3.29, 4.29, 3.23], [10.0, 10.02, 8.84], [1.19, 6.48, 0.01], [3.91, 8.06, 4.49], [6.79, 3.3, 4.0], [5.31, 2.75, 6.72], [2.16, 8.51, 2.22], [1.79, 8.98, 9.04], [8.01, 10.15, 7.53], [5.29, 10.19, 6.16], [4.76, 8.29, 9.56], [4.99, 1.67, 2.26], [5.04, 6.97, 1.92], [10.56, 10.11, 2.84], [10.67, 2.08, 0.97], [0.77, 1.28, 5.48], [8.33, 1.12, 2.81], [4.02, 2.13, 4.57], [7.31, 6.88, 7.95], [6.55, 0.75, 8.75], [3.81, 0.28, 9.11], [9.16, 6.17, 1.7], [7.11, 9.3, 9.55], [2.69, 10.18, 4.61]]}}, "density": {"method": "The volume that VASP's r²SCAN+rVV10 gave after the learned potential's quench.", "known_error": "It was 4% from the measured density (root mean square) in 45 oxide glasses and dense films.", "g_per_cm3": 2.79}, "thermal_conductivity": {"method": "Calculated by the harmonic theory of Allen and Feldman, in r²SCAN+rVV10 without spin, by our plane-wave PAW DFT code. That relaxed the cell's atoms again at its volume, to 0.003 eV/Å, and found its force constants by perturbation theory, at 500 eV and Γ. They were interpolated to 4×4×4 wavevectors, with the long-ranged forces of the Born charges. A mode's diffusivity sums its couplings to the others by the heat flux, and we gave that sum's delta function a Gaussian's standard deviation of 1.4 meV, which is four spacings of the lower half of the modes. The modes have Bose–Einstein statistics, and the structure is frozen at every temperature. Anharmonicity, the long free paths of sound waves, any electrons' heat and a film's interfaces are left out.", "known_error": "It usually reads low, and it failed its check on films. For about 55 bulk oxide glasses at room temperature, it gave a median 0.8 of the measured value, and 0.65 to 1.1 for eight in ten. About a quarter of those were measured as diffusivities, which we multiplied by our own heat capacities. For 19 oxide and nitride films the median was 0.8 too, but that range was 0.5 to 1.6, and it predicted the changes between one laboratory's films no better than assuming none. In–Zn and In–Ga–Zn oxides read 0.45 to 0.75, and no oxide of Hf or Zr could be checked. Other temperatures are nearly unchecked, and the cold values can be much lower still, as Si₃N₄'s was at 100 K.", "at_300_k_w_per_m_k": 1.06, "along_x_y_and_z_at_300_k_w_per_m_k": [1.09, 1.11, 0.993], "by_temperature_w_per_m_k": {"100 K": 0.491, "150 K": 0.715, "200 K": 0.873, "250 K": 0.984, "300 K": 1.06, "400 K": 1.17, "500 K": 1.23, "600 K": 1.26}}, "dielectric_response": {"method": "Perturbation theory in r²SCAN+rVV10 by our DFT code, on a shifted 2×2×2 mesh, with the ions' part from the harmonic modes at Γ. One soft mode can dominate that part in a cell.", "known_error": "These weren't themselves checked against measurements. In 356 oxide cells both constants were a median 2% above those of a method in VASP, whose static constant erred by about 25% against measured oxides. That one was 1.6 to 1.8 times too high for five of nine films with much La or Zr, and only 0.4 to 0.6 of the four highest measured constants, those of Nb₂O₅, SrTa₂O₆, LaLuO₃ and a bismuth borate.", "electronic_dielectric_constant": 2.73, "static_dielectric_constant": 8.12, "mean_born_charges_e": {"Al": 2.63, "B": 2.0, "Ca": 2.35, "N": -2.06, "O": -1.79}}, "run_times": ["r²SCAN+rVV10 relaxation, perturbation theory with a field and Allen–Feldman sums in our DFT code (102 atoms): 341 s on 16 vCPUs (AMD EPYC)."]}